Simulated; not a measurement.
{"formula": "Zn2Si2AsP3", "space_group": "C2", "property": "Seebeck coefficient against doping and temperature", "of": {"carriers": "electrons"}, "method": {"name": "Boltzmann equation at a constant relaxation time, on r²SCAN's bands with spin–orbit coupling", "program": "The DFT code and BoltzTraP2 26.3.1"}, "notes": ["BoltzTraP2 interpolated the bands from 589 k-points that symmetry leaves distinct, and misses further points near the edges by about 1 meV.", "Each mass is that of one parabolic band with as many electrons and the same conductivity or Seebeck coefficient.", "The values without an axis are for grains of all orientations side by side. In so low a symmetry the axes are the conductivity's principal ones, which are found anew at each doping and temperature.", "While one sign of carrier conducts, the coefficient depends on how the relaxation time changes with energy, and not on its length. The second set of values has scattering in proportion to the density of states, which in doped crystals missed measurements by more, nearly always falling short, and sometimes had the wrong sign.", "Doping only moves the Fermi level in the static crystal's bands, which is crude at 10²¹ per cm³. Phonon drag and polarons are left out, and whether the crystal can be so doped or so heated isn't calculated.", "The remaining notes are on the crystal's structure and ground state.", "The gap in r²SCAN is typically 20 to 30% too narrow, by our tests."], "caution": "Some of these results are doubtful; see the notes after them.", "structure": {"cell": {"a": 11.868, "b": 5.424, "c": 5.442, "beta": 116.99}, "sites": [["Zn", "4c", 0.1287, 0, 0.8703], ["Si", "4c", 0.1268, 0.5136, 0.3822], ["As", "2a", 0, 0.2696, 0], ["P", "2b", 0, 0.7427, 0.5], ["P", "4c", 0.2499, 0.7595, 0.268]], "relaxed_in": "r²SCAN", "starting_structure": "a calculated one from the Materials Project"}, "values": {"net_doping_per_cm3": [1e+18, 1e+19, 1e+20, 1e+21], "seebeck_coefficient_microvolt_per_K": {"300 K": [-479, -286, -123, -34], "600 K": [-581, -384, -198, -68], "900 K": [-640, -443, -251, -101]}, "seebeck_coefficient_with_scattering_by_density_of_states_microvolt_per_K": {"300 K": [-398, -212, -77, -7], "600 K": [-513, -318, -144, -23], "900 K": [-574, -377, -190, -45]}, "seebeck_coefficient_by_axis_microvolt_per_K": {"best conducting": {"300 K": [-469, -275, -112, -30], "600 K": [-570, -373, -193, -63], "900 K": [-634, -437, -247, -100]}, "second": {"300 K": [-468, -278, -134, -35], "600 K": [-592, -395, -200, -67], "900 K": [-641, -443, -248, -94]}, "third": {"300 K": [-504, -309, -126, -37], "600 K": [-584, -387, -204, -74], "900 K": [-648, -450, -260, -110]}}, "conductivity_over_relaxation_time_1e18_per_ohm_m_s": {"300 K": [0.073, 0.72, 6.7, 53], "600 K": [0.065, 0.65, 6.3, 52], "900 K": [0.061, 0.6, 5.9, 51]}, "conductivity_over_relaxation_time_by_axis_1e18_per_ohm_m_s": {"best conducting": {"300 K": [0.092, 0.9, 7.7, 57], "600 K": [0.075, 0.74, 6.9, 55], "900 K": [0.066, 0.66, 6.4, 53]}, "second": {"300 K": [0.065, 0.63, 6.7, 53], "600 K": [0.065, 0.65, 6.4, 52], "900 K": [0.061, 0.61, 6.0, 50]}, "third": {"300 K": [0.062, 0.63, 5.6, 50], "600 K": [0.057, 0.57, 5.4, 50], "900 K": [0.054, 0.54, 5.3, 49]}}, "undoped_seebeck_coefficient_microvolt_per_K": {"900 K": -74}, "undoped_seebeck_coefficient_with_scattering_by_density_of_states_microvolt_per_K": {"900 K": -103}, "undoped_seebeck_coefficient_by_axis_microvolt_per_K": {"best conducting": {"900 K": 9}, "second": {"900 K": -208}, "third": {"900 K": -31}}, "undoped_conductivity_over_relaxation_time_1e18_per_ohm_m_s": {"900 K": 0.00096}, "undoped_conductivity_over_relaxation_time_by_axis_1e18_per_ohm_m_s": {"best conducting": {"900 K": 0.0011}, "second": {"900 K": 0.00093}, "third": {"900 K": 0.00089}}, "undoped_carriers_of_each_sign_per_cm3": {"900 K": 8600000000000000.0}, "fermi_level_above_the_conduction_band_bottom_eV": {"300 K": [-0.07, -0.01, 0.08, 0.33], "600 K": [-0.21, -0.09, 0.05, 0.32], "900 K": [-0.37, -0.19, 0.0, 0.3]}, "conductivity_mass_in_electron_masses": {"300 K": [0.39, 0.39, 0.42, 0.53], "600 K": [0.43, 0.43, 0.45, 0.54], "900 K": [0.47, 0.47, 0.48, 0.56]}, "seebeck_mass_in_electron_masses": {"300 K": [0.89, 0.91, 1.0, 1.1], "600 K": [0.99, 0.99, 1.0, 1.2], "900 K": [1.0, 1.0, 1.1, 1.2]}, "highest_power_factor_over_relaxation_time_1e10_W_per_m_K2_s": {"300 K": 10, "600 K": 27, "900 K": 52}, "doping_at_that_power_factor_per_cm3": {"300 K": 1e+20, "600 K": 2e+20, "900 K": 1e+21}, "seebeck_coefficient_at_that_power_factor_microvolt_per_K": {"300 K": -123, "600 K": -137, "900 K": -101}, "gap_of_these_bands_eV": 1.48}, "ground_state": {"method": "r²SCAN", "program": "dft", "energy_above_hull_meV_per_atom": 4, "magnetic_order": "none"}, "notes_on_the_results": {"notes": ["The bands have a gap of 1.48 eV, against a gap of 1.49 eV without spin–orbit coupling.", "Within 0.3 eV of their bottom, the conduction bands have minima at Γ (one valley), at a point near k = (1, 0.12, 0) (2 valleys, 0.01 eV higher), at a point near k = (1.14, 0, −0.15) (2 valleys, 0.08 eV higher) and at a point near k = (1.05, 0, −0.07) (2 valleys, 0.26 eV higher). Here k is in the reciprocal axes of the conventional cell. Valleys with a barrier of under 15 meV between them count as one.", "The undoped values hang on the gap, and the coefficient above all on the assumption that electrons and holes have the same relaxation time. At 900 K they hold only for a perfect crystal, since a real one's defects can outnumber so few carriers. At 300 and 600 K the gap is too wide for the sums to give them.", "The highest power factor is sought among the dopings of 10¹⁷ to 10²¹ per cm³ that give the coefficient the carriers' own sign, and leave the Fermi level within 0.5 eV of the gap. At 900 K it is still rising at one of those limits."], "on_the_method": {"known_error": "In our only tests with gaps over 1 eV in r²SCAN, on three oxides and TiCoSb, whose gaps reach 2.2 eV, it fell short of all 14 measured coefficients, typically by a third."}}, "run_times": {"this_property": ["r²SCAN+SOC single point with band energies, 4 runs (8 atoms, 60 k-points): from 12 s (bands at 32 k-points) to 54 s (bands at 260 k-points) on 16 vCPUs (AMD EPYC), summing to 2.1 min.", "BoltzTraP2, band interpolation and Boltzmann transport (8 atoms, 16 bands, 589 irreducible k-points): 40 s on 4 vCPUs (AMD EPYC).", "BoltzTraP2, band interpolation and search for valleys (8 atoms, 16 bands, 589 irreducible k-points): 35 s on 4 vCPUs (AMD EPYC).", "Together these used 39 vCPU-minutes."]}}